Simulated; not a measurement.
{"material": "amorphous Hf₀.₇Ga₀.₃O₁.₈₅ on In₂AsP", "family": "amorphous insulators on silicon, germanium and other cubic channels", "design": {"channel": "In2AsP", "host": "Hf", "guest": "Ga", "share": 0.3, "nitrogen": 0}, "what": "one periodic stack of amorphous Hf₀.₇Ga₀.₃O₁.₈₅ and In₂AsP(001), with two interfaces", "formula": "Ga16Hf37In48As20O110P20", "method": "A stack is periodic, with two abrupt interfaces on In₂AsP(001), and has no native oxide, interlayer, hydrogen or fixed charge. Both of the channel's faces end in In. The insulator has just enough extra anions to take the electrons of the faces' cut bonds. The channel is an unstrained, ordered cell of eight atoms, and not a random alloy. The insulator was melted and quenched between the faces by the learned potential PET-MAD, with every mass set to 25 u, under restraints that keep the channel whole, its back bonds free of anions, the anions apart and the film unpolarised. Then r²SCAN relaxed it for up to about eight steps at one k-point, with the channel's inner planes held, and lined up the two sides by the potentials at their atoms. The insulator's edges are medians over 6 cells of the glass alone, which PET-MAD quenched and r²SCAN relaxed. They are from PBE0 with 1/ε∞ of exact exchange, in one snapshot of PET-MAD's zero-point and 300 K vibrations. The channel's edges are HSE06's at r²SCAN's lattice, with the valence edge raised as spin–orbit coupling raises r²SCAN's. The code is our DFT code, but for the channel's lattice and spin–orbit shift and the glass's ε∞, which are VASP's.", "check_against_measurements": {"summary": "This method failed its check, against internal photoemission from one group on 12 channels and photoemission from seven groups on silicon. Between channels, a change in the insulator's conduction edge over the channel's valence edge was 0.68 eV off (root mean square), where 0.5 was allowed and predicting no change gives 0.70. A change of insulator was 0.69 eV off for electrons, against 0.64, and 0.87 for holes, against 0.92. Without silica, both were about twice as far off as predicting no change. Against internal photoemission, the conduction edges of insulators other than silica lay 0.5 eV too low on silicon, on average, and 0.5 eV too high on germanium. Barriers for holes were 0.7 eV too high on average, and Al₂O₃'s and HfO₂'s on silicon 0.9 to 2.3 eV too high. Nine of the alloy channels weren't compared, SiGe among them. The channel's gap, which the barrier for electrons subtracts, is unchecked, as are the density, the permittivity and the bonds.", "properties": {}}, "caveats": ["The potential feels no long-range field, and it sets where the ions near the interface end up, and so the interface's dipole. Melting eight pairs again in r²SCAN moved their mean barriers by up to 0.7 eV, and the standard errors leave that out.", "A stack has a gap if r²SCAN gives it over 0.3 eV at its one k-point. The others are averaged in, and the mean is unsound if they are the majority.", "By our own rule, a cell is partly crystallised if its cations' strongest Bragg peak is over half a perfect crystal's. Glassy ones have 0.15 to 0.4 of it, and some lie between.", "The hybrid's gaps of these glasses can miss those of real films by about 2 eV either way. Silica's is 9.9 eV against a measured 8.9 (Afanas'ev and Stesmans, 2000)."], "this_stack": {"electron_barrier_ev": 2.453, "hole_barrier_ev": 2.771, "r2scan_gap_at_one_k_point_ev": 1.463}, "mean_of_all_stacks": {"electron_barrier_ev": 2.627, "hole_barrier_ev": 2.598, "percent_with_a_gap": 100.0}, "partly_crystallised": false, "strongest_bragg_peak_of_the_cations": 0.224, "mean_atom_of_the_channel_faces": {"bonds_to_insulator_anions": 2.5, "bonds_to_insulator_cations": 0.125, "bonds_along_the_face": 0.0, "share_with_under_four_bonds": 0.0}, "largest_force_left_ev_angstrom": 0.066, "quench_ps": 13.8, "structure_from_learned_potential": {"lattice_angstrom": [[12.012, 0.0, 0.0], [0.0, 12.012, 0.0], [0.0, 0.0, 31.724]], "sites_fractional": [["In", 0.0226, 0.0055, 0.4762], ["In", 0.2871, 0.2833, 0.4763], ["In", 0.9967, 0.4905, 0.4666], ["In", 0.2023, 0.7484, 0.4824], ["In", 0.5266, 0.0551, 0.4746], ["In", 0.7569, 0.2878, 0.4731], ["In", 0.494, 0.5316, 0.4753], ["In", 0.7339, 0.7655, 0.4686], ["P", 0.134, 0.3722, 0.4263], ["As", 0.3761, 0.1363, 0.4237], ["P", 0.1201, 0.8749, 0.4258], ["As", 0.3568, 0.6428, 0.4282], ["P", 0.6195, 0.3956, 0.4273], ["As", 0.8808, 0.1345, 0.4329], ["P", 0.6207, 0.8972, 0.425], ["As", 0.8724, 0.6339, 0.4264], ["In", 0.0086, 0.2504, 0.3797], ["In", 0.2482, 0.0008, 0.3789], ["In", 0.0034, 0.7497, 0.3776], ["In", 0.2503, 0.5041, 0.3794], ["In", 0.5114, 0.2589, 0.3783], ["In", 0.7539, 0.0069, 0.3794], ["In", 0.5025, 0.7533, 0.3808], ["In", 0.746, 0.506, 0.3785], ["P", 0.125, 0.125, 0.3313], ["As", 0.375, 0.375, 0.3313], ["P", 0.125, 0.625, 0.3313], ["As", 0.375, 0.875, 0.3313], ["P", 0.625, 0.125, 0.3313], ["As", 0.875, 0.375, 0.3313], ["P", 0.625, 0.625, 0.3313], ["As", 0.875, 0.875, 0.3313], ["In", 0.004, 0.0, 0.284], ["In", 0.246, 0.25, 0.284], ["In", 0.004, 0.5, 0.284], ["In", 0.246, 0.75, 0.284], ["In", 0.504, 0.0, 0.284], ["In", 0.746, 0.25, 0.284], ["In", 0.504, 0.5, 0.284], ["In", 0.746, 0.75, 0.284], ["P", 0.125, 0.375, 0.2366], ["As", 0.375, 0.125, 0.2366], ["P", 0.125, 0.875, 0.2366], ["As", 0.375, 0.625, 0.2366], ["P", 0.625, 0.375, 0.2366], ["As", 0.875, 0.125, 0.2366], ["P", 0.625, 0.875, 0.2366], ["As", 0.875, 0.625, 0.2366], ["In", 0.004, 0.25, 0.1893], ["In", 0.246, 0.0, 0.1893], ["In", 0.004, 0.75, 0.1893], ["In", 0.246, 0.5, 0.1893], ["In", 0.504, 0.25, 0.1893], ["In", 0.746, 0.0, 0.1893], ["In", 0.504, 0.75, 0.1893], ["In", 0.746, 0.5, 0.1893], ["P", 0.125, 0.125, 0.142], ["As", 0.375, 0.375, 0.142], ["P", 0.125, 0.625, 0.142], ["As", 0.375, 0.875, 0.142], ["P", 0.625, 0.125, 0.142], ["As", 0.875, 0.375, 0.142], ["P", 0.625, 0.625, 0.142], ["As", 0.875, 0.875, 0.142], ["In", 0.0054, 0.0035, 0.0922], ["In", 0.2444, 0.2493, 0.0918], ["In", 0.0028, 0.5005, 0.092], ["In", 0.2414, 0.7519, 0.0935], ["In", 0.4982, 0.007, 0.0958], ["In", 0.7469, 0.2507, 0.0937], ["In", 0.501, 0.5023, 0.094], ["In", 0.7409, 0.7524, 0.0946], ["P", 0.1227, 0.3717, 0.0427], ["As", 0.3759, 0.1222, 0.0437], ["P", 0.1233, 0.8761, 0.0407], ["As", 0.3667, 0.6259, 0.0457], ["P", 0.6215, 0.3729, 0.0485], ["As", 0.8753, 0.1278, 0.0415], ["P", 0.6118, 0.8783, 0.0505], ["As", 0.8618, 0.6227, 0.0473], ["In", 0.9753, 0.2773, 0.9923], ["In", 0.2704, 0.9807, 0.9944], ["In", 0.9671, 0.7735, 0.0018], ["In", 0.2559, 0.4872, 0.9955], ["In", 0.5073, 0.2501, 0.9969], ["In", 0.7337, 0.9954, 0.0029], ["In", 0.4956, 0.7541, 0.0001], ["In", 0.7159, 0.5085, 0.9962], ["O", 0.5074, 0.7377, 0.7049], ["O", 0.8917, 0.4207, 0.9769], ["O", 0.8787, 0.7691, 0.6114], ["O", 0.6422, 0.773, 0.8928], ["O", 0.315, 0.4295, 0.8812], ["O", 0.4253, 0.3171, 0.7028], ["Hf", 0.3685, 0.1914, 0.7427], ["Hf", 0.3038, 0.0083, 0.6412], ["O", 0.7583, 0.9836, 0.7495], ["O", 0.7062, 0.5658, 0.8458], ["O", 0.9905, 0.2938, 0.5775], ["Ga", 0.2875, 0.0883, 0.5433], ["O", 0.999, 0.9811, 0.9228], ["O", 0.0946, 0.0611, 0.7805], ["O", 0.9913, 0.2314, 0.9226], ["O", 0.5577, 0.3713, 0.8645], ["O", 0.3713, 0.7355, 0.6278], ["O", 0.3306, 0.1146, 0.6902], ["Ga", 0.1209, 0.2878, 0.7006], ["O", 0.9109, 0.095, 0.8504], ["O", 0.9529, 0.6809, 0.9444], ["Hf", 0.1059, 0.9312, 0.57], ["O", 0.6528, 0.1021, 0.6742], ["O", 0.6325, 0.43, 0.7725], ["O", 0.8799, 0.393, 0.5027], ["O", 0.9961, 0.677, 0.8075], ["O", 0.3716, 0.7462, 0.7774], ["Ga", 0.4603, 0.0149, 0.8311], ["O", 0.4862, 0.2426, 0.9288], ["O", 0.1951, 0.8737, 0.7934], ["Hf", 0.0064, 0.752, 0.8637], ["O", 0.8195, 0.8539, 0.9774], ["O", 0.98, 0.3347, 0.7145], ["O", 0.1095, 0.7698, 0.7096], ["O", 0.6125, 0.5937, 0.6197], ["O", 0.8844, 0.4841, 0.7841], ["O", 0.9716, 0.8789, 0.7518], ["O", 0.7726, 0.9039, 0.8215], ["O", 0.9578, 0.9267, 0.5302], ["Hf", 0.8661, 0.3037, 0.7666], ["Ga", 0.2182, 0.0163, 0.8169], ["Hf", 0.396, 0.7367, 0.5621], ["Hf", 0.0449, 0.5037, 0.8097], ["O", 0.52, 0.3708, 0.5671], ["O", 0.2003, 0.2222, 0.5285], ["O", 0.5596, 0.8958, 0.8199], ["O", 0.896, 0.1474, 0.7624], ["Hf", 0.7344, 0.5645, 0.7855], ["O", 0.4103, 0.4885, 0.6307], ["Hf", 0.2146, 0.5709, 0.8984], ["Hf", 0.093, 0.104, 0.9075], ["Hf", 0.2804, 0.7605, 0.8279], ["O", 0.2308, 0.592, 0.8306], ["O", 0.5527, 0.7906, 0.5803], ["Ga", 0.2182, 0.5296, 0.7218], ["Ga", 0.4522, 0.8813, 0.7006], ["O", 0.2014, 0.2376, 0.7482], ["O", 0.209, 0.4096, 0.6846], ["O", 0.8672, 0.4165, 0.8852], ["O", 0.5175, 0.9819, 0.8939], ["Hf", 0.5446, 0.9667, 0.5855], ["O", 0.0904, 0.5631, 0.7505], ["O", 0.3146, 0.3074, 0.6067], ["O", 0.8685, 0.1842, 0.65], ["O", 0.2087, 0.0799, 0.9474], ["O", 0.9209, 0.6331, 0.6884], ["O", 0.7786, 0.5662, 0.9305], ["Hf", 0.3316, 0.4389, 0.817], ["O", 0.5573, 0.1362, 0.8419], ["Hf", 0.765, 0.7339, 0.9366], ["O", 0.3238, 0.9403, 0.8564], ["O", 0.7582, 0.7857, 0.5355], ["O", 0.3347, 0.4993, 0.757], ["Hf", 0.6461, 0.4271, 0.6046], ["Ga", 0.3442, 0.3691, 0.6581], ["O", 0.56, 0.1396, 0.5912], ["Hf", 0.1188, 0.6019, 0.5634], ["O", 0.4093, 0.7481, 0.8726], ["O", 0.7249, 0.9969, 0.5976], ["O", 0.1028, 0.5993, 0.4998], ["O", 0.1796, 0.4358, 0.5677], ["O", 0.5614, 0.9659, 0.526], ["O", 0.1718, 0.0013, 0.5176], ["O", 0.545, 0.5549, 0.9019], ["O", 0.5511, 0.9439, 0.7383], ["O", 0.6009, 0.6847, 0.7869], ["O", 0.3728, 0.9872, 0.5791], ["O", 0.7967, 0.7139, 0.7602], ["O", 0.6413, 0.6789, 0.9786], ["Hf", 0.605, 0.1362, 0.911], ["O", 0.4835, 0.5943, 0.5469], ["Hf", 0.7082, 0.1595, 0.6225], ["Ga", 0.5339, 0.2289, 0.5448], ["Ga", 0.4035, 0.8806, 0.9047], ["O", 0.4642, 0.9496, 0.6484], ["O", 0.6196, 0.4118, 0.9512], ["Ga", 0.1188, 0.2273, 0.8014], ["O", 0.9854, 0.3059, 0.8169], ["O", 0.9624, 0.5516, 0.583], ["O", 0.1957, 0.0908, 0.5952], ["O", 0.7338, 0.5153, 0.5596], ["O", 0.7388, 0.0075, 0.8998], ["O", 0.2864, 0.6096, 0.5671], ["Hf", 0.9077, 0.0001, 0.7909], ["Hf", 0.1276, 0.9299, 0.733], ["O", 0.3359, 0.5684, 0.9408], ["O", 0.6281, 0.6419, 0.4921], ["O", 0.4083, 0.1642, 0.5192], ["O", 0.3561, 0.0687, 0.7901], ["Hf", 0.6495, 0.6601, 0.5551], ["O", 0.5681, 0.2, 0.7497], ["Hf", 0.5905, 0.3605, 0.7124], ["O", 0.1692, 0.7408, 0.8834], ["O", 0.1199, 0.503, 0.9456], ["Ga", 0.6579, 0.9108, 0.8666], ["O", 0.6244, 0.3201, 0.6523], ["O", 0.5373, 0.5225, 0.7052], ["Hf", 0.22, 0.747, 0.6606], ["O", 0.039, 0.5553, 0.8724], ["O", 0.8247, 0.4318, 0.6327], ["Hf", 0.873, 0.2527, 0.8688], ["O", 0.1286, 0.7736, 0.5494], ["O", 0.9965, 0.9031, 0.84], ["Hf", 0.5505, 0.6584, 0.8557], ["Hf", 0.4553, 0.6218, 0.755], ["Ga", 0.8678, 0.3307, 0.6719], ["O", 0.4555, 0.5579, 0.818], ["O", 0.6269, 0.1083, 0.9728], ["Hf", 0.3569, 0.453, 0.5668], ["Ga", 0.9468, 0.645, 0.6326], ["Hf", 0.5832, 0.2836, 0.813], ["O", 0.3442, 0.8035, 0.5115], ["O", 0.3717, 0.4175, 0.5043], ["O", 0.759, 0.28, 0.817], ["O", 0.0994, 0.2266, 0.6487], ["O", 0.4159, 0.3035, 0.7954], ["O", 0.1697, 0.1419, 0.8495], ["Hf", 0.6769, 0.8477, 0.7734], ["O", 0.6264, 0.1951, 0.4999], ["O", 0.1937, 0.8844, 0.6233], ["Hf", 0.1508, 0.2718, 0.5859], ["O", 0.7631, 0.3339, 0.7166], ["O", 0.3105, 0.631, 0.6947], ["O", 0.3829, 0.8648, 0.9616], ["Hf", 0.4804, 0.6267, 0.6561], ["O", 0.1709, 0.3853, 0.8092], ["Ga", 0.0015, 0.1011, 0.6472], ["Hf", 0.9708, 0.7026, 0.7406], ["Hf", 0.8762, 0.4055, 0.5682], ["O", 0.2917, 0.8914, 0.6972], ["Hf", 0.8437, 0.892, 0.5755], ["Hf", 0.9517, 0.5152, 0.9297], ["Hf", 0.4484, 0.4224, 0.9233], ["Ga", 0.8861, 0.9612, 0.8847], ["O", 0.8597, 0.8019, 0.889], ["O", 0.0811, 0.0262, 0.6875], ["O", 0.7398, 0.2939, 0.5786], ["O", 0.7272, 0.2524, 0.8997], ["O", 0.1073, 0.6591, 0.6281], ["O", 0.3893, 0.3815, 0.9805], ["Ga", 0.6425, 0.069, 0.7279], ["O", 0.9746, 0.9957, 0.6054], ["Hf", 0.6946, 0.44, 0.8956]]}, "structure_after_r2scan": {"lattice_angstrom": [[12.012, 0.0, 0.0], [0.0, 12.012, 0.0], [0.0, 0.0, 31.724]], "sites_fractional": [["In", 0.0268, 0.9968, 0.4784], ["In", 0.2868, 0.2761, 0.4772], ["In", 0.9969, 0.4856, 0.4678], ["In", 0.2044, 0.7416, 0.4846], ["In", 0.529, 0.0485, 0.476], ["In", 0.76, 0.2807, 0.4742], ["In", 0.497, 0.5226, 0.477], ["In", 0.7334, 0.76, 0.4705], ["P", 0.135, 0.3693, 0.427], ["As", 0.378, 0.1314, 0.4247], ["P", 0.1232, 0.8691, 0.4267], ["As", 0.36, 0.6378, 0.4301], ["P", 0.6224, 0.3901, 0.4283], ["As", 0.8851, 0.1284, 0.4344], ["P", 0.6219, 0.8922, 0.4259], ["As", 0.8735, 0.6313, 0.4278], ["In", 0.0079, 0.2489, 0.3804], ["In", 0.2476, 0.9997, 0.3796], ["In", 0.0026, 0.7482, 0.3782], ["In", 0.2505, 0.5038, 0.3801], ["In", 0.5101, 0.2569, 0.379], ["In", 0.7536, 0.0053, 0.3801], ["In", 0.5009, 0.7508, 0.3815], ["In", 0.7461, 0.5051, 0.3792], ["P", 0.125, 0.125, 0.3313], ["As", 0.375, 0.375, 0.3313], ["P", 0.125, 0.625, 0.3313], ["As", 0.375, 0.875, 0.3313], ["P", 0.625, 0.125, 0.3313], ["As", 0.875, 0.375, 0.3313], ["P", 0.625, 0.625, 0.3313], ["As", 0.875, 0.875, 0.3313], ["In", 0.004, 0.0, 0.284], ["In", 0.246, 0.25, 0.284], ["In", 0.004, 0.5, 0.284], ["In", 0.246, 0.75, 0.284], ["In", 0.504, 0.0, 0.284], ["In", 0.746, 0.25, 0.284], ["In", 0.504, 0.5, 0.284], ["In", 0.746, 0.75, 0.284], ["P", 0.125, 0.375, 0.2366], ["As", 0.375, 0.125, 0.2366], ["P", 0.125, 0.875, 0.2366], ["As", 0.375, 0.625, 0.2366], ["P", 0.625, 0.375, 0.2366], ["As", 0.875, 0.125, 0.2366], ["P", 0.625, 0.875, 0.2366], ["As", 0.875, 0.625, 0.2366], ["In", 0.004, 0.25, 0.1893], ["In", 0.246, 0.0, 0.1893], ["In", 0.004, 0.75, 0.1893], ["In", 0.246, 0.5, 0.1893], ["In", 0.504, 0.25, 0.1893], ["In", 0.746, 0.0, 0.1893], ["In", 0.504, 0.75, 0.1893], ["In", 0.746, 0.5, 0.1893], ["P", 0.125, 0.125, 0.142], ["As", 0.375, 0.375, 0.142], ["P", 0.125, 0.625, 0.142], ["As", 0.375, 0.875, 0.142], ["P", 0.625, 0.125, 0.142], ["As", 0.875, 0.375, 0.142], ["P", 0.625, 0.625, 0.142], ["As", 0.875, 0.875, 0.142], ["In", 0.007, 0.0002, 0.0922], ["In", 0.2464, 0.2461, 0.0927], ["In", 0.0034, 0.5001, 0.0917], ["In", 0.242, 0.7506, 0.0939], ["In", 0.5004, 0.0042, 0.0958], ["In", 0.7507, 0.2459, 0.0944], ["In", 0.5029, 0.5003, 0.0947], ["In", 0.7466, 0.7473, 0.0936], ["P", 0.1223, 0.3653, 0.0442], ["As", 0.3762, 0.1187, 0.0442], ["P", 0.1244, 0.8724, 0.0403], ["As", 0.3649, 0.6201, 0.0473], ["P", 0.6235, 0.368, 0.0505], ["As", 0.8756, 0.121, 0.0415], ["P", 0.6125, 0.8719, 0.051], ["As", 0.8706, 0.6242, 0.0438], ["In", 0.9788, 0.2689, 0.9935], ["In", 0.2728, 0.9755, 0.9954], ["In", 0.9738, 0.7764, 0.9949], ["In", 0.2579, 0.4775, 0.9977], ["In", 0.5113, 0.244, 0.9988], ["In", 0.7338, 0.9878, 0.0032], ["In", 0.4925, 0.7475, 0.0024], ["In", 0.7229, 0.4983, 0.9987], ["O", 0.509, 0.7248, 0.7069], ["O", 0.894, 0.4121, 0.9787], ["O", 0.8843, 0.7553, 0.6126], ["O", 0.634, 0.7666, 0.8946], ["O", 0.3194, 0.4184, 0.8834], ["O", 0.4285, 0.3044, 0.7048], ["Hf", 0.3707, 0.1799, 0.745], ["Hf", 0.308, 0.998, 0.6431], ["O", 0.7647, 0.9675, 0.7503], ["O", 0.7089, 0.5571, 0.8477], ["O", 0.9932, 0.2782, 0.5774], ["Ga", 0.2923, 0.0778, 0.5444], ["O", 0.9955, 0.9631, 0.929], ["O", 0.095, 0.0489, 0.7832], ["O", 0.9926, 0.2183, 0.9249], ["O", 0.563, 0.361, 0.8665], ["O", 0.3742, 0.7205, 0.6294], ["O", 0.3333, 0.1037, 0.6923], ["Ga", 0.1249, 0.2731, 0.7027], ["O", 0.9189, 0.082, 0.8563], ["O", 0.9779, 0.6753, 0.9391], ["Hf", 0.1114, 0.9211, 0.5722], ["O", 0.6575, 0.0892, 0.6761], ["O", 0.6363, 0.4189, 0.7743], ["O", 0.8828, 0.3859, 0.5042], ["O", 0.9995, 0.6638, 0.8112], ["O", 0.3715, 0.7312, 0.7799], ["Ga", 0.4614, 0.0045, 0.8335], ["O", 0.4875, 0.2357, 0.9305], ["O", 0.1982, 0.8635, 0.7949], ["Hf", 0.0055, 0.735, 0.8695], ["O", 0.8151, 0.8438, 0.9765], ["O", 0.9837, 0.3182, 0.7175], ["O", 0.1132, 0.7585, 0.712], ["O", 0.6156, 0.5819, 0.6212], ["O", 0.8869, 0.4725, 0.7864], ["O", 0.9764, 0.8663, 0.7553], ["O", 0.7744, 0.8961, 0.8238], ["O", 0.9626, 0.917, 0.5322], ["Hf", 0.8679, 0.2914, 0.7694], ["Ga", 0.2196, 0.0049, 0.8195], ["Hf", 0.3993, 0.723, 0.5638], ["Hf", 0.0485, 0.4917, 0.8119], ["O", 0.5247, 0.3589, 0.5687], ["O", 0.2044, 0.2107, 0.5297], ["O", 0.5615, 0.8871, 0.8213], ["O", 0.8929, 0.134, 0.7679], ["Hf", 0.7376, 0.5538, 0.7876], ["O", 0.414, 0.4751, 0.6327], ["Hf", 0.2177, 0.558, 0.9003], ["Hf", 0.0871, 0.0867, 0.9088], ["Hf", 0.2795, 0.7492, 0.83], ["O", 0.2334, 0.5779, 0.8323], ["O", 0.5554, 0.7792, 0.5811], ["Ga", 0.2208, 0.5162, 0.7236], ["Ga", 0.456, 0.8691, 0.7023], ["O", 0.2047, 0.2243, 0.7506], ["O", 0.2123, 0.3957, 0.6867], ["O", 0.8707, 0.4051, 0.8882], ["O", 0.5151, 0.9737, 0.8953], ["Hf", 0.5492, 0.9551, 0.5866], ["O", 0.0939, 0.5509, 0.7527], ["O", 0.3177, 0.2938, 0.6084], ["O", 0.8724, 0.1713, 0.6521], ["O", 0.2074, 0.065, 0.9467], ["O", 0.926, 0.6237, 0.6908], ["O", 0.7865, 0.5617, 0.9326], ["Hf", 0.3341, 0.4261, 0.8193], ["O", 0.5602, 0.1261, 0.8435], ["Hf", 0.7514, 0.7246, 0.938], ["O", 0.3238, 0.9269, 0.858], ["O", 0.762, 0.7759, 0.5373], ["O", 0.3362, 0.486, 0.7592], ["Hf", 0.65, 0.415, 0.6065], ["Ga", 0.3475, 0.3555, 0.6598], ["O", 0.5655, 0.1285, 0.5929], ["Hf", 0.1228, 0.5899, 0.5654], ["O", 0.409, 0.7357, 0.874], ["O", 0.729, 0.9843, 0.5995], ["O", 0.1043, 0.5903, 0.5019], ["O", 0.1828, 0.4229, 0.5696], ["O", 0.5667, 0.9579, 0.5272], ["O", 0.1773, 0.9891, 0.5191], ["O", 0.5492, 0.5464, 0.9034], ["O", 0.5566, 0.9307, 0.7395], ["O", 0.6027, 0.6737, 0.7887], ["O", 0.3781, 0.9806, 0.5809], ["O", 0.8003, 0.7027, 0.7627], ["O", 0.6343, 0.6685, 0.9797], ["Hf", 0.6043, 0.1282, 0.9126], ["O", 0.4884, 0.5817, 0.548], ["Hf", 0.7128, 0.1463, 0.6244], ["Ga", 0.5383, 0.2171, 0.5465], ["Ga", 0.4037, 0.8688, 0.9063], ["O", 0.467, 0.9364, 0.6499], ["O", 0.625, 0.4046, 0.9528], ["Ga", 0.1211, 0.2152, 0.8043], ["O", 0.9875, 0.2938, 0.8193], ["O", 0.968, 0.537, 0.5857], ["O", 0.1983, 0.0788, 0.5967], ["O", 0.7384, 0.5036, 0.5617], ["O", 0.738, 0.9965, 0.9026], ["O", 0.2904, 0.5954, 0.5681], ["Hf", 0.9126, 0.9856, 0.7947], ["Hf", 0.1318, 0.9173, 0.7354], ["O", 0.3382, 0.5595, 0.9428], ["O", 0.6319, 0.6329, 0.4937], ["O", 0.4132, 0.1536, 0.5206], ["O", 0.3578, 0.0581, 0.7926], ["Hf", 0.6545, 0.6485, 0.5567], ["O", 0.5736, 0.188, 0.7516], ["Hf", 0.5936, 0.3473, 0.7142], ["O", 0.1718, 0.7272, 0.885], ["O", 0.1244, 0.4859, 0.9476], ["Ga", 0.658, 0.903, 0.8681], ["O", 0.6284, 0.3089, 0.6544], ["O", 0.5393, 0.5095, 0.707], ["Hf", 0.2244, 0.736, 0.6629], ["O", 0.0439, 0.538, 0.8745], ["O", 0.8299, 0.4182, 0.6352], ["Hf", 0.8749, 0.2413, 0.8717], ["O", 0.1338, 0.7624, 0.5519], ["O", 0.9992, 0.8886, 0.8456], ["Hf", 0.5505, 0.6473, 0.8564], ["Hf", 0.4567, 0.6091, 0.7568], ["Ga", 0.8718, 0.317, 0.6746], ["O", 0.4588, 0.5439, 0.8197], ["O", 0.6252, 0.1009, 0.9743], ["Hf", 0.3604, 0.4394, 0.5684], ["Ga", 0.9524, 0.6324, 0.635], ["Hf", 0.5864, 0.2739, 0.8149], ["O", 0.3476, 0.7932, 0.5139], ["O", 0.3746, 0.4073, 0.5057], ["O", 0.7613, 0.2708, 0.8201], ["O", 0.1013, 0.2154, 0.6502], ["O", 0.4195, 0.2919, 0.7973], ["O", 0.1703, 0.1288, 0.8521], ["Hf", 0.6798, 0.837, 0.7752], ["O", 0.63, 0.1877, 0.5008], ["O", 0.1997, 0.8729, 0.6252], ["Hf", 0.153, 0.2593, 0.5872], ["O", 0.7664, 0.3204, 0.7188], ["O", 0.313, 0.618, 0.697], ["O", 0.3831, 0.8568, 0.963], ["Hf", 0.4843, 0.6135, 0.658], ["O", 0.1739, 0.3713, 0.8116], ["Ga", 0.0052, 0.0881, 0.6496], ["Hf", 0.9749, 0.6913, 0.7436], ["Hf", 0.8804, 0.3928, 0.57], ["O", 0.2953, 0.8799, 0.6992], ["Hf", 0.849, 0.8803, 0.5777], ["Hf", 0.9578, 0.5052, 0.9316], ["Hf", 0.4518, 0.4155, 0.9257], ["Ga", 0.8854, 0.9449, 0.8891], ["O", 0.8524, 0.788, 0.8906], ["O", 0.0853, 0.0154, 0.6902], ["O", 0.7445, 0.2826, 0.5804], ["O", 0.7295, 0.2407, 0.9021], ["O", 0.1126, 0.6473, 0.6303], ["O", 0.3945, 0.3759, 0.9831], ["Ga", 0.6488, 0.0562, 0.7299], ["O", 0.9791, 0.9823, 0.608], ["Hf", 0.6984, 0.4313, 0.8975]]}, "definitions": "The barrier for holes is the channel's valence edge less the insulator's, and that for electrons is the insulator's conduction edge less the channel's. By our own rule, the glass's valence edge passes over one filled level for every 20 anions, which in oxides usually puts it 0.2 to 0.7 eV under the highest, and with nitrogen can put it further. Its conduction edge passes over up to as many empty levels that are spread over fewer than ten atoms.", "run_times": ["r²SCAN and HSE06 on the channel's crystal in our DFT code (8 atoms): 118 s on 16 vCPUs (AMD EPYC).", "melt, quench and vibrations of the glass with PET-MAD, 6 runs (114 atoms): 1,248 to 3,515 s each on 4 vCPUs (AMD EPYC, Intel Xeon).", "r²SCAN relaxation of the glass in our DFT code, 6 runs (114 atoms): 141 to 385 s each on 16 vCPUs (AMD EPYC).", "levels of the glass in our DFT code, once with HSE06 and twice with dielectric-dependent PBE0, 6 runs (114 atoms): 635 to 1,113 s each on 16 vCPUs (AMD EPYC, Intel Xeon).", "melt and quench of the insulator on the channel with PET-MAD, 10 runs (251 atoms): 736 to 4,495 s each on 16 vCPUs (AMD EPYC, Intel Xeon).", "r²SCAN relaxation of the stack in our DFT code, 10 runs (251 atoms): 392 to 1,135 s each on 16 vCPUs (AMD EPYC, Intel Xeon)."]}